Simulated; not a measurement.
{"formula": "AlSiCN", "space_group": "P3m1", "property": "surface energy and band edges", "of": {"face": "(0 0 0 1)", "terminations": ["Al, with N at 0.65 Å beneath it as cut", "C, with Si at 0.56 Å beneath it as cut"]}, "method": {"name": "r²SCAN on a slab", "program": "dft"}, "notes": ["The cut breaks 12.1 Al–C (2.00 Å) bonds per nm², for the two new faces together.", "The slab's two sides differ, so its energy and stress are their means, and any pair of numbers is in the order of the terminations.", "The slab is bare and stoichiometric. A learned potential (PET-OMat) chose its cut.", "The remaining notes are on the crystal's structure and ground state.", "The gap in r²SCAN is typically 20 to 30% too narrow, by our tests."], "caution": "Some of these results are doubtful; see the notes after them.", "structure": {"cell": {"a": 3.091, "c": 5.022}, "sites": [["Al", "1a", 0, 0, 0], ["Si", "1b", "1/3", "2/3", 0.4894], ["C", "1a", 0, 0, 0.6011], ["N", "1b", "1/3", "2/3", 0.1293]], "relaxed_in": "r²SCAN", "starting_structure": "a calculated one from the Materials Project", "slab": {"atoms": 16, "thickness_A": 20.1, "surface_cell": {"a": 3.09, "b": 3.09, "gamma": 120.0}}}, "values": {"mean_surface_energy_J_per_m2": null, "ionisation_energy_eV": null, "electron_affinity_eV": null}, "ground_state": {"method": "r²SCAN", "program": "dft", "energy_above_hull_meV_per_atom": 38, "magnetic_order": "none"}, "notes_on_the_results": {"notes": ["As cut, the slab has an electric field inside, from a polar cut or from charge that passes between its sides, and it wasn't relaxed. Another termination of this face needn't have one. Such a field tilts a slab's levels, and makes its energy depend on its thickness. So its figures are unreliable, and none is given as a value."], "on_the_method": {"known_error": "None applies, since it gives no value."}}, "run_times": {"this_property": ["The learned potential PET-OMat, first guess at the structure, which DFT may not use (4 atoms): 9 s on 4 vCPUs (Intel Xeon).", "The learned potential PET-OMat, screening and relaxations of candidate slabs, 5 runs (at most 128 atoms): from 24 s (1 face) to 3.6 min (12 faces) on 16 vCPUs, summing to 7.2 min.", "r²SCAN single point, 10 runs: from 4 s (4 atoms, 252 k-points) to 42 s (32 atoms, 28 k-points, cell with vacuum) on 4 vCPUs, summing to 3.2 min.", "r²SCAN single point, 15 runs: from 15 s (44 atoms, 16 k-points, cell with vacuum) to 78 s (80 atoms, 90 k-points, cell with vacuum) on 16 vCPUs, summing to 9.2 min.", "r²SCAN single point, 4 runs: from 4 s (4 atoms, 256 k-points) to 49 s (4 atoms, 4,950 k-points) on 4 vCPUs, summing to 2.0 min.", "r²SCAN relaxation in a fixed cell, 4 runs (cell with vacuum): from 10 s (44 atoms, 12 k-points, 4 steps) to 43 s (28 atoms, 84 k-points, 3 steps) on 16 vCPUs, summing to 1.8 min.", "HSE06 single point with band energies (4 atoms, 144 k-points, bands at 3 k-points): 6 s on 16 vCPUs (Intel Xeon).", "r²SCAN single point with band energies, 2 runs (4 atoms, bands at 1 k-point): 3 s (196 k-points) and 5 s (144 k-points) on 4 vCPUs.", "r²SCAN single point with band energies (44 atoms, 16 k-points, bands at 38 k-points, cell with vacuum): 18 s on 16 vCPUs (AMD EPYC).", "HSE06 single point, 2 runs (28 atoms, cell with vacuum): 11 s (9 k-points) and 29 s (28 k-points) on 16 vCPUs (AMD EPYC).", "r²SCAN relaxation in a fixed cell (28 atoms, 12 k-points, cell with vacuum, 5 steps): 26 s on 4 vCPUs (Intel Xeon Platinum 8488C).", "Together these used 5.5 vCPU-hours.", "These runs were for 7 cuts of its faces together."]}}